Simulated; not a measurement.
{"formula": "PbZr3O4F6", "space_group": "Fm-3m", "property": "lattice thermal conductivity", "of": {"temperature_K": 300}, "method": {"name": "the phonons' Boltzmann equation with three-phonon, four-phonon and isotope scattering, and wave-like tunnelling between branches, on forces from r²SCAN", "program": "The DFT code, phono3py 4.13 and FourPhonon 1.3, with our own scripts for the force constants", "known_error": "In our test of r²SCAN near 300 K on 44 crystals that are bonded in three dimensions, it lay typically 13% above single crystals' measured values and 50% above polycrystals', and one in ten was off by a factor of 2."}, "notes": ["The crystal is taken as perfectly ordered, and any mixing of its elements on one kind of site, as in a solid solution, would usually lower the conductivity, and greatly if their masses differ widely.", "The conductivity is a mean over directions, for the perfect lattice as it is at 0 K, whether or not that survives to this temperature.", "The force constants were fitted to the forces in 28 randomly displaced supercells, with Born charges found by perturbation theory with r²SCAN.", "The strongest bonds set the cubic forces' share, which says little of a loosely held atom.", "The carriers' medians are weighted by the heat that each mode carries, and that of the free path needn't be the product of the other two. These medians follow whichever modes still carry the heat, so more scattering can raise them.", "Branches are counted from the lowest at each wavevector.", "The phonons' mesh has 125 wavevectors, and a listed mode's share of the heat is that of all its equivalent wavevectors together. The modes nearest Γ also stand for the longer waves that the mesh misses, so their shares, and those of the lowest frequencies, depend on the mesh.", "Tunnelling between branches is in the conductivity, and is left out of the shares of the heat and of the medians.", "Wavevectors q are in the reciprocal axes of the conventional cell.", "The vibrations are calculated without spin–orbit coupling, which can shift them with such heavy atoms.", "The remaining notes are on the crystal's structure and ground state.", "The gap in r²SCAN is typically 20 to 30% too narrow, by our tests.", "With spin–orbit coupling a gap in r²SCAN is usually too narrow, so it needn't be nearer the real one than the gap without."], "values": {"conductivity_W_per_m_K": 2.7, "isotopically_pure_conductivity_W_per_m_K": 2.7, "conductivity_in_100_nm_grains_W_per_m_K": 2.4, "frequency_below_which_heat_is_carried_in_100_nm_grains_cm-1": {"50%": 117, "90%": 288}, "percent_of_heat_by_the_lowest_three_branches_in_100_nm_grains": 27, "lattice_thermal_diffusivity_mm2_per_s": 0.94, "isochoric_heat_capacity_MJ_per_m3_K": 2.86, "heat_carriers": {"median_free_path_nm": 6.5, "median_speed_km_per_s": 2.3, "median_lifetime_ps": 2.5, "percent_of_heat_capacity_that_carries_half_the_heat": 2.6}, "frequency_below_which_heat_is_carried_cm-1": {"50%": 97, "90%": 272}, "percent_of_heat_by_frequency_cm-1": {"0 to 50": 34, "50 to 100": 17, "100 to 150": 19, "150 to 200": 9, "200 to 250": 8, "250 to 300": 6, "300 to 350": 2, "350 to 400": 2, "over 400": 4}, "percent_of_heat_by_branch": {"1": 17, "2": 18, "3": 0, "4": 0, "5": 1, "6": 3, "7 to 84": 60}, "modes_that_carry_the_most_heat": [{"branch": 1, "at": "q = (1/5, 1/5, 1/5)", "equivalent_wavevectors": 8, "frequency_cm-1": 31, "speed_km_per_s": 2.3, "lifetime_ps": 25, "percent_of_heat": 9.2}, {"branch": 2, "at": "q = (1/5, 1/5, 1/5)", "equivalent_wavevectors": 8, "frequency_cm-1": 31, "speed_km_per_s": 2.3, "lifetime_ps": 25, "percent_of_heat": 9.2}, {"branch": 2, "at": "q = (2/5, 0, 0)", "equivalent_wavevectors": 6, "frequency_cm-1": 38, "speed_km_per_s": 2.4, "lifetime_ps": 18, "percent_of_heat": 4.8}, {"branch": 1, "at": "q = (2/5, 0, 0)", "equivalent_wavevectors": 6, "frequency_cm-1": 38, "speed_km_per_s": 2.4, "lifetime_ps": 18, "percent_of_heat": 4.8}, {"branch": 12, "at": "q = (3/5, 1/5, 1/5)", "equivalent_wavevectors": 24, "frequency_cm-1": 142, "speed_km_per_s": 3.6, "lifetime_ps": 1.8, "percent_of_heat": 3.3}, {"branch": 8, "at": "q = (3/5, 1/5, 1/5)", "equivalent_wavevectors": 24, "frequency_cm-1": 97, "speed_km_per_s": 2.9, "lifetime_ps": 2.5, "percent_of_heat": 2.7}, {"branch": 9, "at": "q = (2/5, 2/5, 0)", "equivalent_wavevectors": 12, "frequency_cm-1": 126, "speed_km_per_s": 4.7, "lifetime_ps": 1.5, "percent_of_heat": 2.5}, {"branch": 7, "at": "q = (3/5, 1/5, 1/5)", "equivalent_wavevectors": 24, "frequency_cm-1": 94, "speed_km_per_s": 2.3, "lifetime_ps": 3.1, "percent_of_heat": 2.1}], "heat_capacity_weighted_anharmonic_linewidth_percent_of_frequency": 2.3, "cubic_forces_at_classical_thermal_displacements_percent_of_harmonic": 13, "four_phonon_percent_of_heat_carrying_phonons_scattering": 8, "tunnelling_percent_of_conductivity": 20}, "structure": {"cell": {"a": 10.947}, "sites": [["Pb", "8c", 0.25, 0.25, 0.25], ["Zr", "24e", 0.2769, 0, 0], ["O", "32f", 0.3841, 0.3841, 0.3841], ["F", "48h", 0, 0.164, 0.164]], "relaxed_in": "r²SCAN", "starting_structure": "a calculated one from the Materials Project"}, "ground_state": {"method": "r²SCAN", "program": "dft", "energy_above_hull_meV_per_atom": 0, "magnetic_order": "none"}, "notes_on_the_results": {"notes": ["The conductivity would be 10% higher without four-phonon scattering, and 1% lower in the relaxation-time approximation.", "Our own correction for the longest sound waves, which phono3py's mesh samples poorly, gives 11% of the conductivity.", "The grains' walls are taken to scatter every phonon. The conductivity in grains includes 0.54 W/(m K) of tunnelling, which was calculated again with the walls' scattering added to the modes' widths.", "Tunnelling isn't calculated again for the mean values without four-phonon scattering and with one isotope of each element, but is held at 0.54 W/(m K).", "By the fitted force constants, the lowest optical mode at Γ is 56 cm⁻¹, with 97% of its kinetic energy on Pb; and the lowest mode of the waves that double the cell, at L, is 48 cm⁻¹, moving the atoms mostly across the wavevector, with 84% of its kinetic energy on Pb and 10% on Zr. A mode can be low because its atoms are heavy, so these shares needn't show which atom is held most loosely.", "A separate calculation of its harmonic spectrum, by frozen waves, found no imaginary mode at its own wavevectors."]}, "run_times": {"this_property": ["Drawing of randomly displaced supercells: 2 s on 4 vCPUs (AMD EPYC).", "r²SCAN single point, 32 runs: from 8 s (112 atoms, 2 k-points) to 52 s (140 atoms, 2×2×2 k-mesh) on 16 vCPUs (AMD EPYC), summing to 10 min.", "r²SCAN DFPT permittivity and Born charges with their ground state (28 atoms, 3×3×3 k-mesh, further k-points of its own for the field's response): 11 s on 16 vCPUs (AMD EPYC).", "phono3py and FourPhonon, phonon Boltzmann transport with three-phonon scattering and randomly sampled four-phonon processes, after a fit of force constants to given forces (28 atoms, 125 three-phonon q-points): 66 s on 16 vCPUs (Intel Xeon).", "Together these used 3.0 vCPU-hours."]}}